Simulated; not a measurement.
{"formula": "Al4(PO4)3(OH)3", "space_group": "C2/c", "property": "band gap", "method": {"name": "HSE06, without phonons or spin–orbit coupling, but for the values that name the coupling", "program": "dft"}, "notes": ["HSE06's band edges were sought on its k-mesh, at points where the ground state's bands lie at or near their edges, and where its own levels pointed to a narrower gap. So a place that symmetry doesn't fix is usually taken from those bands, and is only rough.", "Coordinates of k are in the reciprocal axes of the conventional cell."], "values": {"band_gap_eV": 7.76, "gap_type": "indirect", "valence_top_at": "near k = (0.3, 0.33, 0.36)", "conduction_bottom_at": "Γ", "least_direct_gap_eV": 7.8, "least_direct_gap_at": "Γ", "band_gap_with_spin_orbit_eV": 7.76}, "structure": {"cell": {"a": 18.992, "b": 7.173, "c": 7.157, "beta": 101.81}, "sites": [["Al", "8f", 0.076, 0.2291, 0.159], ["Al", "8f", 0.1676, 0.4943, 0.8477], ["H", "4e", 0, 0.0033, 0.25], ["H", "8f", 0.2018, 0.293, 0.1084], ["P", "4e", 0, 0.6175, 0.25], ["P", "8f", 0.1686, 0.1336, 0.5885], ["O", "4e", 0, 0.1381, 0.25], ["O", "8f", 0.0213, 0.262, 0.9237], ["O", "8f", 0.0645, 0.4886, 0.2381], ["O", "8f", 0.1117, 0.0082, 0.1058], ["O", "8f", 0.1414, 0.2559, 0.4068], ["O", "8f", 0.1613, 0.3791, 0.0924], ["O", "8f", 0.1827, 0.2659, 0.7586], ["O", "8f", 0.2378, 0.0376, 0.5674]], "relaxed_in": "r²SCAN", "starting_structure": "a measured one from the Crystallography Open Database"}, "ground_state": {"method": "r²SCAN", "program": "dft", "energy_above_hull_meV_per_atom": 0, "band_gap_eV": 6.57, "magnetic_order": "none"}, "notes_on_the_results": {"notes": ["Spin–orbit coupling doesn't change the gap in r²SCAN on this structure, and so is taken not to change HSE06's."], "on_the_method": {"known_error": "In our tests on 19 crystals other than halides to which it gave over 6 eV, HSE06 missed the measured gap, mostly an edge of absorption, by 0.65 eV on average, and was usually too narrow."}}, "run_times": {"this_property": ["HSE06 single point with band energies (50 atoms, 15 k-points, bands at 6 k-points): 51 s on 16 vCPUs (AMD EPYC).", "r²SCAN+SOC single point with band energies (50 atoms, 24 k-points, with a search for the band edges over many further k-points): 44 s on 16 vCPUs (AMD EPYC).", "Together these used 25 vCPU-minutes.", "Of these, the runs added for a study of the band edges with spin–orbit coupling (methods run: r²SCAN+SOC) used 12 vCPU-minutes.", "A calculation may also rest on runs that weren't added for it."]}}